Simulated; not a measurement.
{"formula": "Tl2CdSnSe4", "space_group": "I-42m", "property": "relaxed structure and ground state", "method": {"name": "OFR2", "program": "VASP 6.6.1", "in_general": "The crystal is relaxed with density functional theory in VASP, a plane-wave PAW code, using OFR2, a meta-GGA functional that takes the density's Laplacian in place of the orbitals' kinetic energy, with spin. DFT starts from a learned potential's guess (PET-MAD or PET-OMat) where that lies near the starting structure, and from the starting structure too where the guess goes far. A few collinear magnetic orders are tried wherever a moment survives, and the relaxation keeps the starting symmetry unless such an order lowers it. All this is at 0 K, for perfectly ordered crystals, without zero-point energy, spin–orbit coupling, a Hubbard U or long-range dispersion forces. VASP gives the energies, forces and stresses, and our own optimiser moves the atoms and the cell, with the stress corrected for the finite cutoff. In our tests 14 of 17 magnets with up to four atoms gave a result, for 4 to 38 core-hours each, and most larger ones hadn't after three hours on 16 CPUs. Its stress missed its energy's slope by enough to move the volumes of elemental H, Mn and Fe by 4 to 5%, and its forces on Zr were noisy by up to 0.08 eV/Å. Two elements that it doesn't take here converged in it to energies that seem too low by over 0.1 eV per atom, and a compound could do the same.", "caveats": ["Spin–orbit coupling, which is left out, may narrow or close this gap. In our tests on 202 insulators with thallium, pooled over methods from PBE and r²SCAN to hybrids and G₀W₀, it took 0.15 eV off the gap in the median, and up to 1.0.", "In our tests this functional took one or more elements, which it isn't run on, to energies that seem too low by over 0.1 eV per atom. A compound could do the same."]}, "structure": {"cell": {"a": 8.016, "c": 6.858}, "sites": [["Tl", "4c", 0, 0.5, 0], ["Cd", "2a", 0, 0, 0], ["Sn", "2b", 0, 0, 0.5], ["Se", "8i", 0.1745, 0.1745, 0.2645]], "relaxed_in": "OFR2", "starting_structure": "a calculated one, made by putting other elements into a structure from the Materials Project or the Crystallography Open Database and relaxing it with the learned potential PET-OMat", "before_relaxation": {"space_group": "I-42m", "cell": {"a": 8.253, "c": 7.038}, "sites": [["Tl", "4c", 0, 0.5, 0], ["Cd", "2a", 0, 0, 0], ["Sn", "2b", 0, 0, 0.5], ["Se", "8i", 0.1704, 0.1704, 0.2661]]}}, "values": {"volume_Å3_per_atom": 27.54, "density_g_per_cm3": 7.2, "formation_energy_eV_per_atom": -0.5, "band_gap_eV": 0.74, "least_direct_gap_eV": 0.74, "magnetic_order": "none"}, "notes_on_the_results": {"notes": ["Relaxed Tl₂CdSnSe₄: space group I-42m, 8 atoms in the primitive cell, 27.54 Å³ per atom, 7.20 g/cm³", "Neighbours: Tl has 8 Se (4 at 3.37 and 4 at 3.47 Å) and 2 Tl at 3.43 Å. Cd has 4 Se at 2.68 Å [CdSe₄ tetrahedron, angles 95 to 117°]. Sn has 4 Se at 2.55 Å [SnSe₄ tetrahedron, angles 102 to 114°]. Se has 1 Sn at 2.55 Å, 1 Cd at 2.68 Å (Sn–Se–Cd 82°) and 4 Tl (2 at 3.37 and 2 at 3.47 Å). The shortest Cd–Sn distance is 3.43 Å.", "Formation energy: −0.500 eV per atom, from hcp Tl (space group P6_3/mmc), hcp Cd (space group P6_3/mmc), grey Sn (space group Fd-3m) and trigonal Se (space group P3_121).", "Magnetism: no moments survive from a start with parallel spins.", "Band gap (OFR2): 0.74 eV, direct, at the zone-boundary point k = (1, 0, 0). Spin–orbit coupling, which is left out, may narrow or close this gap. In our tests on 202 insulators with thallium, pooled over methods from PBE and r²SCAN to hybrids and G₀W₀, it took 0.15 eV off the gap in the median, and up to 1.0. Here k is in the reciprocal axes of the conventional cell."]}, "run_times": {"this_calculation": ["The learned potential PET-MAD, first guess at the structure, which DFT may not use (8 atoms): 13 s on 4 vCPUs (AMD EPYC).", "VASP, OFR2 single point (8 atoms, 3×3×3 k-mesh, spin-polarised, light settings): 96 s on 4 vCPUs (AMD EPYC).", "The learned potential PET-OMat, finite-difference Hessian to precondition DFT's relaxation, 2 runs (8 atoms): 8 to 10 s each on 4 vCPUs.", "VASP, OFR2 relaxation (8 atoms, 3×3×3 k-mesh, 4 steps): 4.0 min on 4 vCPUs (AMD EPYC).", "VASP, OFR2 relaxation (8 atoms, 5×5×5 k-mesh, 3 steps): 2.3 min on 16 vCPUs (AMD EPYC).", "VASP, OFR2 single point with band energies (8 atoms, 5×5×5 k-mesh, bands at 63 k-points): 2.3 min on 16 vCPUs (AMD EPYC).", "Together these used 98 vCPU-minutes."]}}